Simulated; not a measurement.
{"formula": "Mg3CdTe4", "space_group": "P-4m2", "property": "point defect", "of": {"defect": "interstitial Te"}, "method": {"name": "r²SCAN+rVV10 supercell at one k-point, searched from several starting structures in PBEsol, corrected for its size, and set against HSE06's band edges", "program": "VASP 6.6.1, with our DFT code for the band edges and the permittivity, and pydefect 0.10.1 for the correction", "known_error": "This sort of defect wasn't checked systematically, but donors' levels deeper than 0.1 eV were 0.4 eV from measured ones on average, and anion vacancies' 0.6 eV; formation energies were 0.5 eV off for Schottky and Frenkel pairs, nearly all in halides, and a like calculation of neutral oxygen vacancies was 0.8 eV off."}, "notes": ["Charges from +2 to −2 were calculated, in a supercell of 48 atoms whose images lie 10.2 Å apart. There, at one mean-value k-point, away from Γ, VASP relaxed 17 defect structures with PBEsol, and then, with r²SCAN+rVV10, the best at each charge that the defect held. A relaxation stops, often at its first step in the second functional, once it is predicted to gain under 4 meV more in the first or 8 meV in the second, and that gain is counted. One that runs out of steps may have up to 50 meV left. The size correction (after Kumagai and Oba) uses a static permittivity of 7.8 to 7.9 by axis.", "The remaining notes are on the crystal's structure and ground state.", "The gap in r²SCAN+rVV10 is typically 20 to 30% too narrow, by our tests.", "With spin–orbit coupling a gap in r²SCAN+rVV10 is usually too narrow, so it needn't be nearer the real one than the gap without."], "caution": "Some of these results are doubtful; see the notes after them.", "values": {"host_band_gap_eV": 2.77, "stable_charges": [2, 1, 0], "transition_levels": [{"charges": "+2/+1", "above_valence_band_eV": 0.21, "below_conduction_band_eV": 2.56}, {"charges": "+1/0", "above_valence_band_eV": 0.36, "below_conduction_band_eV": 2.41}], "formation_energy_with_fermi_level_at_valence_band_top_eV": {"+2": 0.81, "+1": 1.02, "0": 1.39, "-1": 4.44, "-2": 7.09}, "formation_energy_with_fermi_level_in_mid_gap_eV": 1.39, "growth_for_these_energies": {"favours_the_defect": "most", "chemical_potentials_from_elements_at_0_K_eV": {"Te": -0.09}, "in_equilibrium_with": ["solid CdTe from the Materials Project", "solid MgTe₂ from the Materials Project"]}, "opposite_growth": {"chemical_potentials_from_elements_at_0_K_eV": {"Te": -1.03}, "in_equilibrium_with": ["elemental Cd", "solid MgTe from the Materials Project"], "adds_to_formation_energy_eV": 0.94}, "unpaired_electrons": {"+2": 0, "+1": 1, "0": 0}, "capture_of_a_carrier": {"charge_before": 1, "captures": "electron", "zero_phonon_line_eV": 2.41, "relaxation_energy_eV": 0.23, "mean_phonon_energy_meV": 24, "huang_rhys_factor": 9.2, "classical_barrier_to_nonradiative_capture_eV": 5.28, "emission_peak_if_radiative_eV": 2.18, "emission_width_at_300_K_eV": 0.26}}, "structure": {"cell": {"a": 4.571, "c": 12.894}, "sites": [["Mg", "1a", 0, 0, 0], ["Mg", "2f", 0.5, 0.5, 0.2484], ["Cd", "1d", 0, 0, 0.5], ["Te", "2g", 0, 0.5, 0.1243], ["Te", "2g", 0, 0.5, 0.6285]], "relaxed_in": "r²SCAN+rVV10", "starting_structure": "a calculated one, made by putting other elements into a structure from the Materials Project or the Crystallography Open Database and relaxing it with the learned potential PET-OMat"}, "ground_state": {"method": "r²SCAN+rVV10", "program": "our DFT code", "energy_above_hull_meV_per_atom": 2, "magnetic_order": "none"}, "notes_on_the_results": {"notes": ["Aligned by the mean electrostatic potential, HSE06's valence-band top lies 0.27 eV below r²SCAN+rVV10's, and its conduction-band bottom 0.06 eV above r²SCAN+rVV10's, whose gap is 2.44 eV with the supercell's settings. These values leave out spin–orbit coupling, which narrows the ground state's gap by 0.25 eV. Unless it is said below, a deep level stays put while those edges move, so its depth changes by that edge's shift.", "No negative state was found to be stable in the gap (though the crossing (0/−2) lies only 0.08 eV inside the conduction band).", "At a charge of 0, it has 3 Mg at 2.68 to 2.93 Å and 1 Te at 2.82 Å, and one Te atom has moved 1.4 Å away from it. At a charge of +1, with one unpaired electron and 66% of the atoms' spin on three Te, it has 3 Mg at 2.75 to 3.02 Å and 1 Te at 2.77 Å, and one Te atom has moved 1.5 Å away from it. At a charge of +2, it has 3 Te at 2.83 to 3.36 Å and 2 Mg at 2.86 to 3.23 Å, and one Mg atom has moved 1.2 Å away from it.", "At a charge of −2 it or the atoms near it can rearrange, but the best such structure that was found misses being stable by 0.16 eV where it comes nearest: it has 2 Mg at 2.72 Å and 2 Cd at 2.73 Å.", "These energies put the crystal 2 meV per atom above its competing phases of other formulas, which is within the functional's error, so it is taken as level with them, which narrows the chemical potentials' range or fixes them. From its element at 0 K, whatever else that would form, it costs 0.09 eV less.", "At a charge of +1 the defect can capture an electron from the conduction-band bottom, which frees 2.41 eV. The atoms then move, by 3.0 amu^½ Å in mass-weighted distance, and give 0.23 eV to phonons, so the emission peaks at 2.18 eV. Of that relaxation, 0.08 eV is the correction for the cell's size, mostly for the ions' polarisation beyond it. The motion and its forces are only those within the cell. By the forces that set off that motion, the phonons' mean energy is 24 meV, and so the Huang–Rhys factor is 9.2. That makes the band 0.17 eV wide at half its height in the cold, and 0.26 eV at 300 K. The two states' parabolas cross 5.3 eV up, which is the classical barrier to capture without light. Any error in HSE06's gap passes into these energies. Stiff modes rule the phonons' mean energy, so the Huang–Rhys factor is a lower bound. In our tests in GaN, this method's emission peaks were 0.15 to 0.9 eV too low.", "At a charge of −2 at least one starting structure didn't settle, or rearranged the whole cell, and is left out. That near the valence-band top, and at so high a charge, (+2/+1) may not lie in the gap at all, given the error of the correction for the cell's size.", "The level (+2/+1) lies inside r²SCAN's own valence band, and would leave the gap if it moved with that edge to HSE06's. The charge +1 is stable by only 0.07 eV, which is within this method's error, so it may not be stable at all. Each charge's spin was chosen in PBEsol, at a k-point that splits degenerate levels, so a higher one may be the true one. Only its likeliest places were calculated, so a lower one may have been missed. Only the nearest neighbours are listed, so longer bonds may be left out. HSE06 often makes so wide a gap too narrow, by a few tenths of an eV or, in the widest, by over 2 eV, so levels may lie further from one edge or both than is given, and one just inside the true gap may be missed. The edges' error also passes into the formation energies of charged states, and of those with a shallow or localised carrier."]}, "run_times": {"this_property": ["Our DFT code, r²SCAN single point, 2 runs (8 atoms): 7 s (32 k-points) and 13 s (128 k-points) on 4 vCPUs (Intel Xeon).", "Our DFT code, r²SCAN single point with band energies, 3 runs (8 atoms): from 9 s (32 k-points, bands at 3 k-points) to 15 s (147 k-points, bands at 4 k-points) on 4 vCPUs, summing to 38 s.", "Our DFT code, HSE06 single point with band energies (8 atoms, 36 k-points, bands at 2 k-points): 54 s on 16 vCPUs (AMD EPYC).", "Our DFT code, r²SCAN DFPT Γ-point phonons, permittivity and Born charges with their ground state (8 atoms, 72 k-points, further k-points of its own for the field's response): 49 s on 16 vCPUs (AMD EPYC).", "pydefect, finite-size charge corrections, 26 runs: 2 to 3 s each on 4 vCPUs (AMD EPYC), summing to 57 s.", "Its runs, timed or not, include those on the perfect crystal, and any on an element, but not those behind its hull of competing phases."]}}